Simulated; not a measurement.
{"formula": "RbTlSe3", "space_group": "Cmc2_1", "property": "refractive index and optical absorption", "method": {"name": "r²SCAN+rVV10 by independent particles, moved to HSE06's gap, without excitons, local fields, phonons or spin–orbit coupling", "program": "dft", "known_error": "In our tests on 54 crystals with direct gaps over 1.2 eV, it missed the refractive index measured below the gap by 3% on average, while Abbe numbers were about a quarter too high, and absorption near the edge was often only half the measured."}, "notes": ["Local fields, which are strong in a molecule or a molecular ion, would lower the index most along its bonds, and can halve the birefringence. If p, d or f levels of Tl form a band edge, spin–orbit coupling mixes them, which can brighten a weak or forbidden transition, though not one that parity forbids, and can shrink the spread between polarisations.", "The onsets share the error of HSE06's gap. In our tests on 150 semiconductors to which it gave 1 to 4 eV, HSE06 missed the measured gap by 0.3 eV on average, and was up to about 1 eV too narrow in ionic ones.", "Coordinates of k are in the reciprocal axes of the conventional cell.", "The remaining notes are on the crystal's structure and ground state.", "Without spin–orbit coupling, a narrow gap in r²SCAN+rVV10 of a compound of Sb, Te, Hg or Tl can be too wide as well as too narrow."], "structure": {"cell": {"a": 7.549, "b": 10.608, "c": 7.731}, "sites": [["Rb", "4a", 0, 0.0711, 0], ["Tl", "4a", 0, 0.4001, 0.217], ["Se", "4a", 0, 0.2848, 0.658], ["Se", "8b", 0.2451, 0.3265, 0.8444]], "relaxed_in": "r²SCAN+rVV10", "starting_structure": "a calculated one, made by putting other elements into a structure from the Materials Project or the Crystallography Open Database and relaxing it with the learned potential PET-OMat"}, "values": {"refractive_index_at_long_wavelengths": 2.76, "electronic_permittivity": 7.61, "refractive_index_at_589_nm": 3.14, "refractive_index_at_589_nm_by_polarisation": {"along a": 3.5, "along b": 2.69, "along c": 3.21}, "birefringence_at_long_wavelengths": 0.644, "birefringence_at_589_nm": 0.808, "abbe_number": null, "onset_of_direct_absorption_at_1_per_μm_eV": 1.38, "onset_above_band_gap_eV": 0.15, "onset_of_direct_absorption_at_10_per_μm_eV": 1.86, "direct_absorption_at_589_nm_per_μm": 13, "efficiency_of_an_ideal_solar_cell_0.5_μm_thick_by_direct_absorption_percent": 28.4}, "ground_state": {"method": "r²SCAN+rVV10", "program": "dft", "energy_above_hull_meV_per_atom": 39, "magnetic_order": "none"}, "notes_on_the_results": {"notes": ["Every transition is moved up by 0.43 eV, which makes the least direct gap 1.23 eV, as in HSE06. That is also its band gap.", "The transition across r²SCAN+rVV10's least direct gap, at the zone-boundary point k = (0, 1, 0), is weak: its Kane energy 2|p|²/m is 0.02 eV, as a mean over polarisations (0.00 along a, 0.00 along b and 0.05 along c). The first transition at that point whose mean Kane energy is 1 eV or more lies 0.45 eV higher.", "Some polarisation reaches 1 per μm at 1.31 eV, and at 1.72 eV all of them do, a spread of 0.41 eV. By axis, it is first reached at 1.39 eV along a, 1.72 eV along b and 1.31 eV along c.", "Up to 8 eV, the mean ε₂, smoothed by 0.1 eV, has peaks of 5.3 at 2.8 eV, 7.2 at 3.6 eV, 8.6 at 4.4 eV and 9.0 at 5.4 eV.", "Light of 589 nm lies above the direct gap, so the index there is the real part of a complex one, which we haven't tested and which can change fast with the wavelength. The mean index doesn't rise from 656 nm to 486, where it is 3.21 and 3.00, so it has no Abbe number.", "Sunlight (AM1.5G) offers 38.6 mA/cm² above the band gap of 1.23 eV, of which a film 500 nm thick on a mirror, with no reflection at its front, absorbs 33.2. With only the radiative loss of a perfect absorber with that gap, a film's efficiency would be 28.4%."]}, "run_times": {"this_property": ["HSE06 single point with band energies (10 atoms, 48 k-points, bands at 3 k-points): 42 s on 16 vCPUs (Intel Xeon).", "r²SCAN+rVV10 single point with independent-particle optics (10 atoms, 128 k-points, 64-point k-mesh for the optics, 125 bands, k·p interpolation between the k-points): 2.1 min on 4 vCPUs (Intel Xeon).", "r²SCAN+rVV10 single point with independent-particle optics (10 atoms, 128 k-points, 1 k-point for the optics, 17 empty bands): 80 s on 4 vCPUs (Intel Xeon).", "Together these used 25 vCPU-minutes."]}}